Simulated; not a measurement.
{"formula": "RuPSe", "space_group": "P2_1/c", "property": "point defect", "of": {"defect": "Br on Se's site"}, "method": {"name": "DD-RSH-CAM supercell at one k-point, with the atoms held where r²SCAN left them after a search in PBEsol, and corrected for its size", "program": "VASP 6.6.1, with our DFT code for the band gap and the permittivities, our DFT code for the step to the valence-band top, and pydefect 0.10.1 for the correction", "known_error": "Seventeen donors' levels were 0.19 eV from measured ones on average, but the six deeper than 0.1 eV were 0.4 off and the worst 1.7. Any check of this hybrid's levels against measurement, here or in the notes, used r²SCAN's step from the supercell's highest filled level to the valence-band top. None was repeated with the hybrid's own step, which is used here. That step is calculated in our DFT code, and is taken to be the same in VASP."}, "notes": ["Charges from +1 to −1 were calculated, in a supercell of 72 atoms whose images lie 11.2 Å apart. There, at one mean-value k-point, away from Γ, VASP relaxed eleven defect structures with PBEsol, and then, with r²SCAN, the best at each charge that the defect held. A relaxation stops, often at its first step in the second functional, once it is predicted to gain under 4 meV more in the first or 8 meV in the second, and that gain is counted. One that runs out of steps may have up to 50 meV left. The size correction (after Kumagai and Oba) uses a static permittivity of 26 to 27 by axis.", "Only the nearest neighbours are listed, so longer bonds may be left out."], "caution": "The crystal's structure or ground state is in some doubt; see the notes after the results.", "values": {"host_band_gap_eV": 0.63, "stable_charges": [1, 0, -1], "transition_levels": [{"charges": "+1/0", "above_valence_band_eV": 0.17, "below_conduction_band_eV": 0.46}, {"charges": "0/-1", "above_valence_band_eV": 0.44, "below_conduction_band_eV": 0.19}]}, "structure": {"cell": {"a": 5.937, "b": 5.948, "c": 6.016, "beta": 112.01}, "sites": [["Ru", "4e", 0.2355, 0.0098, 0.2102], ["P", "4e", 0.3553, 0.1282, 0.6203], ["Se", "4e", 0.1657, 0.6234, 0.308]], "relaxed_in": "r²SCAN", "starting_structure": "a calculated one from the Materials Project"}, "ground_state": {"method": "r²SCAN", "program": "our DFT code", "energy_above_hull_meV_per_atom": 157, "magnetic_order": "none"}, "notes_on_the_results": {"notes": ["VASP then ran DD-RSH-CAM on three of the defect's structures and on the perfect cell, with the atoms held. Those are the states that were stable in r²SCAN or might become so, and the hybrid hasn't tested any other charge. The valence-band top is the perfect cell's highest level, moved by DD-RSH-CAM's own step from its k-point to the true top, and the gap of 0.6 eV is DD-RSH-CAM's by our DFT code. The step from the perfect cell's highest filled level to the valence-band top is 0.45 eV, by two DD-RSH-CAM runs in our DFT code on r²SCAN's structures: the perfect supercell at its one k-point, and the crystal's own cell on a k-mesh. Having only one k-point shifts that level, usually downwards through the exact exchange, and counting the step from it cancels that error. DD-RSH-CAM's share of exact exchange falls from 100% at short range to 5% at long range, which is the inverse of the crystal's electronic permittivity, and is half way between at 0.3 Å. Where a band edge is made of d levels whose shell isn't full, DD-RSH-CAM's gap can be far too wide: by 1 to 3 eV in the monoxides from MnO to NiO (Liu et al., 2020, J. Phys.: Condens. Matter 32, 015502). In our tests it is 0.7 eV too wide in TiO₂, whose shell is empty, and in LiCoO₂, whose cobalt has no moment, it is 6.5 eV where HSE06 gives 4.2.", "As the Fermi level rises through the gap, the defect's charge goes from +1 to 0, then −1. (+1/0) lies 0.17 eV above the valence-band top and 0.46 eV below the conduction-band bottom. (0/−1) lies 0.44 eV above the valence-band top and 0.19 eV below the conduction-band bottom.", "Counting from the valence-band top, the study from r²SCAN's energies, in HSE06's gap of 0.8 eV, has (+1/0) at 0.49 eV; (0/−1) at 0.71 eV. That puts (+1/0) 0.33 eV and (0/−1) 0.11 eV below HSE06's conduction-band bottom.", "At a charge of +1, it has 3 Ru at 2.46 Å and 1 P at 2.59 Å, where Se had 1 P at 2.40 Å and 3 Ru at 2.44 Å. At a charge of 0, with one unpaired electron and 64% of the atoms' spin on two Ru, it has 3 Ru at 2.48 to 2.52 Å and 1 P at 2.57 Å, where Se had 1 P at 2.40 Å and 3 Ru at 2.44 Å. At a charge of −1, it has 3 Ru at 2.51 to 2.57 Å and 1 P at 2.56 Å, where Se had 1 P at 2.40 Å and 3 Ru at 2.44 Å.", "The remaining notes are on the crystal's structure and ground state.", "The crystal lies 157 meV per atom above another structure of this formula, one from our own calculations in space group P2_1/c too but with its atoms arranged differently.", "In r²SCAN, a gap as narrow as this crystal's is often half the real one, or less."]}, "run_times": {"this_property": ["Our DFT code, r²SCAN DFPT permittivity and Born charges with their ground state (12 atoms, 120 k-points, further k-points of its own for the field's response): 99 s on 16 vCPUs (AMD EPYC).", "Our DFT code, RPA@r²SCAN dielectric matrix at one q-point with its ground state (12 atoms, 4 k-points, 822 empty bands, 150 eV screening cutoff): 18 s on 16 vCPUs (AMD EPYC).", "Our DFT code, DD-RSH-CAM single point, 2 runs (12 atoms, 80 k-points): 89 s to 1.7 min each on 16 vCPUs (AMD EPYC).", "Our DFT code, DD-RSH-CAM's screened stand-in single point with band energies (12 atoms, 80 k-points, bands at 3 k-points): 2.4 min on 16 vCPUs (AMD EPYC).", "Our DFT code, r²SCAN single point (12 atoms, 48 k-points): 6 s on 4 vCPUs (Intel Xeon 6975P-C).", "Our DFT code, HSE06 single point with band energies (12 atoms, 80 k-points, bands at 3 k-points): 2.1 min on 16 vCPUs (AMD EPYC).", "Our DFT code, HSE06 single point (12 atoms, 80 k-points): 64 s on 16 vCPUs (AMD EPYC).", "Our DFT code, r²SCAN single point with band energies (12 atoms, 96 k-points, bands at 4 k-points): 13 s on 4 vCPUs (AMD EPYC).", "Our DFT code, r²SCAN DFPT Γ-point phonons, permittivity and Born charges with their ground state (12 atoms, 120 k-points, further k-points of its own for the field's response): 1.9 min on 16 vCPUs (AMD EPYC).", "pydefect, finite-size charge corrections, 12 runs: 2 to 3 s each on 4 vCPUs, summing to 27 s.", "Our DFT code, DD-RSH-CAM single point of the perfect supercell for the step to the valence-band top (72 atoms, 1 k-point): 88 s on 16 vCPUs (Intel Xeon).", "Our DFT code, DD-RSH-CAM single point with band edges for the step to the valence-band top (12 atoms, 125 k-points): 81 s on 16 vCPUs (Intel Xeon).", "Its runs, timed or not, include those on the perfect crystal, and the semilocal search for the defect's structures."]}}